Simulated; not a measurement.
{"formula": "Li2BaSiO4", "space_group": "P6_3cm", "property": "effective masses", "method": {"name": "r²SCAN without spin–orbit coupling or phonons, as the bare bands' conductivity masses, averaged over each edge's carriers at 300 K", "program": "The DFT code and BoltzTraP2 26.3.1", "known_error": "We have no test on bands as narrow as its holes', whose masses depend strongly on the functional, and whose real carriers often hop as small polarons, while in our tests the electrons' masses of 12 semiconductors were 8% off HSE06's."}, "notes": ["A carrier's mass is the harmonic mean over directions.", "The distance to the next band is the least at one k-point, among the states within 0.1 eV of the edge.", "The remaining notes are on the crystal's structure and ground state.", "The gap in r²SCAN is typically 20 to 30% too narrow, by our tests."], "values": {"electron_mass_mₑ": 0.51, "electron_masses_by_direction_mₑ": {"in the ab plane": 0.53, "along c": 0.48}, "electron_density_of_states_mass_mₑ": 0.5, "effective_density_of_conduction_states_at_300_K_per_cm3": 8.9e+18, "conduction_bottom_at": "Γ", "distance_to_the_next_conduction_band_eV": 0.79, "hole_mass_mₑ": 3.5, "hole_masses_by_direction_mₑ": {"in the ab plane": 2.4, "along c": 21}, "hole_density_of_states_mass_mₑ": 4.8, "effective_density_of_valence_states_at_300_K_per_cm3": 2.7e+20, "valence_top_at": "Γ", "distance_to_the_next_valence_band_eV": 0.0}, "structure": {"cell": {"a": 8.101, "c": 10.581}, "sites": [["Li", "6c", 0.2262, 0, 0], ["Li", "6c", 0.2671, 0, 0.3615], ["Ba", "6c", 0.4265, 0, 0.6486], ["Si", "2a", 0, 0, 0.2327], ["Si", "4b", "1/3", "2/3", 0.4022], ["O", "2a", 0, 0, 0.391], ["O", "4b", "1/3", "2/3", 0.2481], ["O", "6c", 0.1926, 0, 0.1859], ["O", "12d", 0.2241, 0.4462, 0.9529]], "relaxed_in": "r²SCAN", "starting_structure": "a measured one from the Crystallography Open Database"}, "ground_state": {"method": "r²SCAN", "program": "dft", "energy_above_hull_meV_per_atom": 0, "magnetic_order": "none"}, "run_times": {"this_property": ["r²SCAN single point with band energies, 5 runs (48 atoms, 3×3×3 k-mesh): from 18 s (bands at 15 k-points) to 2.8 min (bands at 320 k-points) on 16 vCPUs (AMD EPYC), summing to 6.4 min.", "BoltzTraP2, band interpolation and Boltzmann transport (48 atoms, 9 bands, 107 irreducible k-points): 4 s on 4 vCPUs (AMD EPYC).", "Together these used 1.7 vCPU-hours."]}}